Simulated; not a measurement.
{"material": "amorphous SiO₂/largely crystalline HfO₂ with an oxide layer of 75% Y and 25% Ge", "family": "dipole layers between amorphous silica and largely crystalline hafnia", "design": {"dopant": "Y", "codopant": "Ge", "share": 25}, "added_cations_1e14_per_cm2": {"Ge": 1.81, "Y": 5.44}, "method": "Learned potentials made this structure. NEP89 quenched the two films, and PET-MAD relaxed them, and then, with every mass set to 25 u, melted the middle of the stack at 5000 K, held it at 3200 K for 4.5 ps, cooled it to 1400 K in 9 ps and then to 100 K, and relaxed it. r²SCAN at 500 eV (PAW, Γ point, dipole correction) then relaxed it for up to 12 steps, towards 0.12 eV/Å. Atoms tagged 0 stayed where the potentials put them, and those tagged 2 moved as one body. The undoped stacks' and crystalline oxides' values were calculated beforehand in the DFT code, with the same PAW files. A threshold shift is the vacuum step of a blank, which is the same stack with a layer of HfO₂, less this stack's.", "check_against_measurements": "This method missed its check: for six elements, differences between mean shifts were 0.32 V off, where 0.25 was allowed and predicting no change gives 0.44. That supports a large change's direction, and not its size. The other quantities are unchecked. No measured shift was compared for Ge. Measured with Y alone, in other stacks: −0.14 V for 0.1 nm of its oxide, and −0.22 V for 0.7 nm (Zheng et al., IEEE Transactions on Electron Devices, 2022).", "limits": "There is no silicon channel, gate metal or fixed charge, and the layer was put at the interface by hand. The potentials have no explicit long-range electrostatics. PET-MAD's energies favour large dipoles more than r²SCAN's do, so it probably exaggerates differences between layers. The slab's free faces can set its gap. The melt's height is fixed by an assumed volume for each oxide, which the added thickness mostly repeats.", "note": "This is one small glass. Its step scatters from glass to glass by 0.6 to 1.2 V, depending on the layer, so only the mean of many is a prediction. A state's shares are as the DFT code divides it among the atoms, and another division would give other shares.", "zero_of_the_shifts": "The blank only adds HfO₂ to HfO₂, which should shift nothing, yet its vacuum step lies 0.26 ± 0.05 V from that of the stack with no layer, for an unknown cause. So the zero of these shifts is unsure by about that much, and those from the blank were mostly more negative than the measured ones.", "threshold_shift_of_all_cells_V": {"mean": -0.322, "standard_error": 0.075, "cells": 128, "mean_from_the_stack_with_no_layer": -0.057}, "r2SCAN": {"vacuum_step_hafnia_less_silica_eV": -1.111, "slab_gap_eV": 4.195, "highest_filled_state_shares": {"O": 0.96, "Si": 0.0, "Hf": 0.04, "Y": 0.0, "Ge": 0.0}, "lowest_empty_state_shares": {"O": 0.56, "Si": 0.04, "Hf": 0.16, "Y": 0.21, "Ge": 0.03}, "threshold_shift_V": 0.377, "largest_force_left_eV_per_angstrom": 0.107, "dopants": {"Ge": {"effective_coordination_number": 3.89, "oxygen_bond_angstrom": 1.764, "share_of_its_oxygens_on_Si": 0.12, "share_of_its_oxygens_on_Hf": 0.75}, "Y": {"effective_coordination_number": 5.34, "oxygen_bond_angstrom": 2.296, "share_of_its_oxygens_on_Si": 0.38, "share_of_its_oxygens_on_Hf": 0.59}}, "Si_O_Si_bridges": 45, "oxygens_on_one_Si": 8, "O_O_bonds": 0}, "structure_from_the_learned_potentials": {"cell_angstrom": [10.5, 10.5, 29.0], "elements": "O O Si O O O O O O O Si O O O Si Si O O Si Si O O Si Si O O Si O Si Si O Si Si Si Si Si O Si Si O Si O Si O O O O O Si O O O O O O Si O O O O O O O Si O O Si O O O O O O Hf Hf Hf O O O Hf O O O O O Hf O O O Hf Hf Hf O O O Hf O O O O O Hf O O O O O O O Hf O O O O Hf O Hf O O Hf Hf O O O Hf O O O O O Hf O Hf Hf Hf Hf O Hf O O O Hf O Hf O O O Y O O O Y Ge O Y O O Y O Y O Ge O Y O", "tags": "101000101101001011110110100000111000111111111010111100001000001000010111221122212111221111121222212112122121221211111212211122222221111211122221111111111111111111111", "positions_angstrom": [[8.282, 8.717, 9.902], [10.096, 2.97, 5.979], [1.244, 9.608, 11.239], [10.276, 7.886, 8.102], [8.275, 9.634, 7.458], [0.673, 5.413, 7.22], [8.233, 4.64, 10.322], [6.567, 9.819, 5.313], [1.203, 6.309, 9.701], [1.337, 0.225, 12.384], [7.968, 6.648, 6.328], [7.739, 8.375, 12.343], [10.433, 0.871, 7.523], [6.603, 4.826, 8.32], [6.89, 8.495, 10.847], [10.237, 1.318, 5.968], [4.448, 3.502, 12.903], [0.014, 2.39, 14.826], [7.391, 1.066, 11.078], [2.37, 5.434, 10.437], [8.426, 7.992, 5.472], [3.168, 2.328, 11.019], [5.929, 3.695, 12.206], [3.906, 7.888, 7.878], [3.582, 6.446, 10.846], [9.047, 0.356, 5.344], [1.273, 0.52, 8.354], [5.052, 3.951, 6.498], [8.095, 9.594, 5.846], [8.754, 8.41, 8.41], [5.7, 4.351, 10.719], [3.904, 8.02, 10.85], [3.052, 2.753, 9.456], [2.573, 0.771, 5.814], [4.541, 2.48, 6.949], [5.128, 10.182, 5.979], [2.637, 8.761, 11.594], [1.688, 1.97, 15.11], [9.113, 9.322, 12.443], [8.766, 7.977, 16.211], [6.797, 5.258, 9.894], [5.291, 8.284, 11.658], [2.957, 3.264, 12.345], [2.816, 4.347, 9.333], [2.152, 4.61, 11.834], [2.347, 10.496, 7.25], [6.649, 2.191, 12.048], [4.578, 6.407, 7.729], [9.046, 3.296, 9.869], [10.152, 2.986, 10.981], [6.688, 6.835, 10.353], [6.549, 10.215, 10.745], [7.896, 7.128, 7.897], [5.435, 1.147, 6.661], [3.135, 2.264, 6.153], [9.962, 4.317, 6.941], [8.699, 0.401, 11.963], [4.354, 2.448, 8.555], [2.32, 7.533, 7.639], [6.473, 6.124, 5.97], [8.878, 5.3, 6.217], [1.109, 0.936, 5.133], [4.086, 8.553, 9.343], [0.96, 6.769, 8.114], [9.624, 3.639, 8.388], [4.681, 8.892, 6.864], [5.628, 5.337, 7.121], [1.783, 1.955, 8.885], [3.78, 10.468, 5.055], [10.375, 8.768, 11.561], [1.997, 2.578, 13.46], [1.17, 10.048, 9.665], [5.77, 5.73, 21.935], [7.024, 2.228, 23.516], [7.669, 1.736, 17.294], [5.971, 2.542, 19.883], [8.493, 5.732, 22.121], [5.77, 2.229, 21.934], [5.732, 0.48, 23.891], [3.623, 7.304, 18.553], [5.731, 7.485, 23.89], [9.504, 2.201, 18.042], [4.695, 9.178, 18.077], [4.752, 3.759, 16.047], [0.478, 3.981, 23.882], [9.609, 7.481, 22.409], [0.068, 6.283, 17.795], [1.221, 3.798, 18.742], [1.291, 8.266, 15.63], [9.993, 9.555, 15.926], [8.744, 7.544, 18.231], [7.027, 9.227, 23.516], [4.59, 0.387, 20.274], [3.245, 2.231, 22.13], [5.773, 9.226, 21.933], [9.607, 3.981, 22.408], [0.478, 0.48, 23.883], [6.278, 3.128, 17.988], [8.494, 9.23, 22.122], [1.949, 3.024, 16.308], [10.105, 7.487, 20.096], [4.357, 7.483, 22.421], [10.115, 9.231, 18.022], [8.174, 7.479, 23.939], [2.919, 3.981, 23.943], [7.204, 8.858, 18.045], [5.731, 3.983, 23.891], [4.348, 3.716, 20.128], [8.172, 3.981, 23.935], [1.769, 9.23, 23.516], [3.862, 1.772, 17.75], [0.477, 7.48, 23.883], [6.384, 6.538, 15.563], [6.908, 0.782, 19.114], [6.378, 5.845, 19.865], [5.981, 0.975, 16.122], [0.113, 2.275, 19.684], [0.52, 5.725, 21.927], [5.075, 5.746, 18.22], [1.771, 5.728, 23.515], [7.026, 5.731, 23.516], [2.487, 6.011, 19.551], [1.591, 0.802, 19.413], [9.856, 4.052, 20.351], [9.608, 0.482, 22.41], [3.242, 9.233, 22.13], [2.918, 0.481, 23.945], [3.243, 5.732, 22.129], [0.517, 2.229, 21.928], [8.174, 0.479, 23.938], [4.358, 0.482, 22.422], [9.739, 0.466, 20.324], [6.513, 4.852, 16.671], [0.478, 9.445, 19.776], [6.178, 9.284, 19.699], [4.359, 3.983, 22.419], [2.297, 8.836, 19.02], [3.369, 0.148, 18.785], [7.088, 4.058, 20.346], [0.519, 9.226, 21.928], [8.49, 2.23, 22.122], [1.771, 2.23, 23.515], [2.917, 7.481, 23.944], [0.59, 5.587, 19.738], [8.366, 0.194, 16.192], [1.25, 0.353, 15.428], [8.04, 1.95, 9.868], [6.516, 9.165, 16.064], [7.414, 7.574, 20.063], [3.417, 1.257, 15.007], [7.989, 3.543, 16.171], [2.805, 9.59, 14.362], [4.581, 2.01, 16.101], [4.785, 8.73, 14.605], [10.268, 3.813, 16.462], [2.776, 6.306, 16.933], [7.696, 5.777, 18.136], [3.307, 4.09, 18.042], [0.487, 5.464, 15.264], [10.405, 1.863, 12.726], [4.814, 7.54, 20.216], [1.157, 6.633, 16.293], [9.56, 9.505, 13.947], [6.097, 6.876, 13.512], [6.614, 4.839, 13.103]]}, "structure_after_r2SCAN": {"cell_angstrom": [10.5, 10.5, 29.0], "elements": "O O Si O O O O O O O Si O O O Si Si O O Si Si O O Si Si O O Si O Si Si O Si Si Si Si Si O Si Si O Si O Si O O O O O Si O O O O O O Si O O O O O O O Si O O Si O O O O O O Hf Hf Hf O O O Hf O O O O O Hf O O O Hf Hf Hf O O O Hf O O O O O Hf O O O O O O O Hf O O O O Hf O Hf O O Hf Hf O O O Hf O O O O O Hf O Hf Hf Hf Hf O Hf O O O Hf O Hf O O O Y O O O Y Ge O Y O O Y O Y O Ge O Y O", "tags": "101000101101001011110110100000111000111111111010111100001000001000010111221122212111221111121222212112122121221211111212211122222221111211122221111111111111111111111", "positions_angstrom": [[8.283, 8.768, 9.886], [10.096, 2.97, 5.979], [1.268, 9.634, 11.203], [10.276, 7.886, 8.102], [8.275, 9.634, 7.458], [0.673, 5.413, 7.22], [8.278, 4.747, 10.292], [6.567, 9.819, 5.313], [1.196, 6.33, 9.697], [1.423, 0.296, 12.285], [7.968, 6.648, 6.328], [7.74, 8.53, 12.315], [10.433, 0.871, 7.523], [6.603, 4.826, 8.32], [6.879, 8.597, 10.808], [10.237, 1.318, 5.968], [4.472, 3.594, 12.87], [0.161, 2.554, 14.792], [7.347, 1.169, 10.98], [2.389, 5.467, 10.388], [8.426, 7.992, 5.472], [3.242, 2.379, 10.976], [5.964, 3.787, 12.21], [3.906, 7.888, 7.878], [3.609, 6.481, 10.772], [9.047, 0.356, 5.344], [1.273, 0.52, 8.354], [5.052, 3.951, 6.498], [8.095, 9.594, 5.846], [8.754, 8.41, 8.41], [5.74, 4.445, 10.729], [3.909, 8.057, 10.805], [3.046, 2.776, 9.424], [2.573, 0.771, 5.814], [4.541, 2.48, 6.949], [5.128, 10.182, 5.979], [2.647, 8.77, 11.567], [1.862, 2.168, 14.997], [9.115, 9.477, 12.322], [9.042, 8.238, 15.967], [6.826, 5.331, 9.878], [5.288, 8.374, 11.596], [3.006, 3.333, 12.27], [2.808, 4.371, 9.281], [2.18, 4.659, 11.779], [2.347, 10.496, 7.25], [6.653, 2.268, 12.02], [4.578, 6.407, 7.729], [9.02, 3.348, 9.866], [10.078, 2.966, 11.001], [6.686, 6.911, 10.339], [6.513, 10.302, 10.656], [7.896, 7.128, 7.897], [5.435, 1.147, 6.661], [3.135, 2.264, 6.153], [9.962, 4.317, 6.941], [8.691, 0.499, 11.751], [4.354, 2.448, 8.555], [2.32, 7.533, 7.639], [6.473, 6.124, 5.97], [8.878, 5.3, 6.217], [1.109, 0.936, 5.133], [4.083, 8.607, 9.31], [0.96, 6.769, 8.114], [9.624, 3.639, 8.388], [4.681, 8.892, 6.864], [5.628, 5.337, 7.121], [1.774, 1.956, 8.896], [3.78, 10.468, 5.055], [10.383, 8.829, 11.522], [2.051, 2.615, 13.344], [1.188, 10.016, 9.622], [6.04, 6.084, 21.641], [7.295, 2.582, 23.222], [7.93, 2.052, 17.02], [6.21, 2.871, 19.587], [8.764, 6.086, 21.828], [6.041, 2.582, 21.64], [6.003, 0.833, 23.597], [3.888, 7.64, 18.236], [6.002, 7.839, 23.597], [9.743, 2.527, 17.808], [4.943, 9.523, 17.754], [4.996, 4.082, 15.79], [0.748, 4.334, 23.589], [9.88, 7.834, 22.115], [0.332, 6.599, 17.516], [1.478, 4.146, 18.464], [1.476, 8.528, 15.332], [10.202, 9.836, 15.732], [8.99, 7.843, 17.982], [7.297, 9.581, 23.222], [4.841, 0.718, 19.984], [3.516, 2.585, 21.836], [6.044, 9.579, 21.639], [9.878, 4.334, 22.114], [0.749, 0.834, 23.59], [6.549, 3.464, 17.709], [8.765, 9.583, 21.828], [2.184, 3.287, 16.109], [10.372, 7.822, 19.82], [4.628, 7.837, 22.127], [10.332, 9.556, 17.784], [8.445, 7.832, 23.645], [3.19, 4.334, 23.649], [7.43, 9.129, 17.759], [6.002, 4.336, 23.597], [4.617, 4.082, 19.851], [8.443, 4.334, 23.641], [2.04, 9.583, 23.222], [4.18, 2.126, 17.536], [0.748, 7.834, 23.59], [6.64, 6.894, 15.393], [7.163, 1.103, 18.828], [6.628, 6.165, 19.581], [6.238, 1.322, 15.821], [0.39, 2.613, 19.411], [0.791, 6.078, 21.633], [5.329, 6.072, 17.935], [2.042, 6.082, 23.221], [7.297, 6.084, 23.222], [2.759, 6.352, 19.248], [1.864, 1.134, 19.137], [10.126, 4.398, 20.064], [9.878, 0.835, 22.116], [3.513, 9.587, 21.836], [3.189, 0.835, 23.652], [3.514, 6.086, 21.835], [0.788, 2.582, 21.634], [8.444, 0.833, 23.644], [4.629, 0.835, 22.128], [10.016, 0.809, 20.041], [6.786, 5.139, 16.41], [0.756, 9.787, 19.495], [6.435, 9.606, 19.405], [4.63, 4.337, 22.125], [2.55, 9.17, 18.698], [3.632, 0.475, 18.493], [7.338, 4.381, 20.054], [0.79, 9.579, 21.634], [8.761, 2.583, 21.828], [2.042, 2.584, 23.221], [3.188, 7.834, 23.65], [0.868, 5.931, 19.462], [8.573, 0.461, 15.99], [1.474, 0.557, 15.305], [7.93, 2.084, 9.77], [6.721, 9.456, 15.789], [7.674, 7.904, 19.805], [3.619, 1.485, 14.871], [8.265, 3.863, 15.912], [3.001, 9.831, 14.141], [4.818, 2.328, 15.849], [4.942, 8.944, 14.408], [10.518, 4.135, 16.272], [3.034, 6.622, 16.626], [7.959, 6.073, 17.878], [3.562, 4.435, 17.769], [0.757, 5.71, 14.982], [10.399, 1.844, 12.761], [5.067, 7.893, 19.907], [1.401, 6.899, 15.997], [9.63, 9.921, 13.757], [6.101, 7.003, 13.418], [6.646, 4.909, 13.137]]}, "run_times": ["melt and quench of 2 cells with the learned potential PET-MAD, 64 runs (165 atoms): 2,286 to 6,324 s each on 4 vCPUs (AMD EPYC, Intel Xeon).", "r²SCAN relaxation, 128 runs (165 atoms): 93 to 1,275 s each on 16 vCPUs (AMD EPYC, Intel Xeon).", "HSE06 single point, 4 runs (165 atoms): 415 to 929 s each on 16 vCPUs (AMD EPYC, Intel Xeon)."]}